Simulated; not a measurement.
{"formula": "ThHg3", "space_group": "P6_3/mmc", "property": "orbital make-up of the electronic states", "method": {"name": "r²SCAN, with Löwdin's projections of the states", "program": "our DFT code", "known_error": "In our tests on 61 crystals, our DFT code and VASP agreed within 0.05 eV on a centre and 1 point on a share nine times in ten, but another choice of orbitals often changes a share by 10 to 60% of itself, and typically moves a centre by 0.1 eV, or by 0.3 for an early metal's d and 0.7 for a metal's p."}, "notes": ["Our DFT code projects the states on free atoms' orbitals, made orthogonal by Löwdin's method, and our own script averages over energy, so counts and shares are approximate.", "A shell's centre is the mean energy of the middle 80% of its filled states, over all its element's atoms, and its marks are the means around their 10% and 90% points. Its count includes its share of the bonds, so a formally empty shell has one too.", "Energies are from the Fermi level, and states are counted down to −12 eV, or −17 for Th 6d and Hg 5d. A shell may have gaps between its marks, so its centre is a mean and needn't be a level. Weight in a distant band can pull a mark far out, and the centre too.", "Densities of states are of both spins, and are converged to about 5%, except beside narrow peaks and in dips. Those at the Fermi level are averaged over about 0.1 eV, so beside a steep edge they take in its tail.", "The rest of the states lies in shells that aren't named, such as most elements' outer s, or in no orbital, as between the atoms. Most metals' empty p shells aren't projected on, so their neighbours' counts and shares take in part of that weight.", "The d shell of Th is wide enough to take in part of the neighbours' states, so its weight in the filled states and at the Fermi level can be too high.", "The f shell of Th is empty in the free atom, so its count is mixed in from other states, and its weight in the filled states and at the Fermi level depends much on the projection.", "These states are calculated without spin–orbit coupling, which would split Hg 5d, Th 5f and Th 6d."], "structure": {"cell": {"a": 6.798, "c": 4.972}, "sites": [["Th", "2c", "1/3", "2/3", 0.25], ["Hg", "6h", 0.8386, 0.6772, 0.25]], "relaxed_in": "r²SCAN", "starting_structure": "a measured one from the Crystallography Open Database"}, "values": {"filled_shells": {"Th 6d": {"electrons_per_atom": 3.6, "centre_eV": -2.28, "lower_mark_eV": -7.2, "upper_mark_eV": -0.3}, "Th 5f": {"electrons_per_atom": 0.5, "centre_eV": -1.75, "lower_mark_eV": -7.2, "upper_mark_eV": -0.1}, "Hg 5d": {"electrons_per_atom": 9.9, "centre_eV": -7.63, "lower_mark_eV": -8.4, "upper_mark_eV": -6.9}}, "states_at_the_fermi_level_per_eV_per_atom": 0.52, "mean_states_per_eV_per_atom_in_ranges_from_the_fermi_level": {"−1.5 to 0 eV": 0.59, "−0.3 to 0 eV": 0.7, "0 to 0.3 eV": 0.44, "0 to 1.5 eV": 0.74}, "shares_at_the_fermi_level_percent": {"Th 6d": 48, "Th 5f": 16, "Hg 5d": 3, "the rest": 32}, "states_at_the_fermi_level_per_eV_per_atom_of_its_element": {"Th 6d": 1.0, "Th 5f": 0.34, "Hg 5d": 0.023}}, "ground_state": {"method": "r²SCAN", "program": "our DFT code", "energy_above_hull_meV_per_atom": 0, "magnetic_order": "none"}, "notes_on_the_results": {"notes": ["Within 1.5 eV of the Fermi level the density of states, per eV and atom and averaged over about 0.1 eV, is highest (1.76) at the upper end of that range. Within 1.5 eV of the Fermi level it is lowest (0.25) at the lower end of that range."]}, "run_times": {"this_property": ["Our DFT code, r²SCAN single point with density of states (8 atoms, 252 k-points, 1,573-point k-mesh for the density of states): 39 s on 4 vCPUs (AMD EPYC)."]}}